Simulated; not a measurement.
{"formula": "BaMg2InGe", "space_group": "I4mm", "property": "optical response and colour of a metal", "method": {"name": "r²SCAN", "program": "dft", "known_error": "In our tests on 21 metals, its reflectance near 633 nm missed the measured one by 4 percentage points in the median, but by 19 to 28 in copper, TiN and AuAl₂, and in an earlier test by 38 in VN."}, "notes": ["The spectrum is that of independent particles, without local fields or spin–orbit coupling. The free electrons' damping isn't calculated, but taken as 0.1 eV. The transitions between bands are smeared by 0.1 eV, and their lifetimes, which would smooth peaks and dips, are left out.", "A reflectance is a flat surface's at normal incidence, and the colour is that of its mirror reflection in daylight. They and ε are means over polarisations. The film is free-standing and has that mean ε, and the sunlight is AM1.5G. The sphere is far smaller than the wavelength, and a value for a range is a mean over photon energy. The dip is the lowest clear local minimum from 390 to 750 nm, and its place is only rough.", "The lowest plasmon is taken as the first energy at which ε₁ rises through zero with an ε₂ under 2, or under 5 if that zero is sharp. The strongest peak of energy loss can lie far higher. Over 8 eV ε₁ often grazes zero, so the plasmon can be many eV wide, and another zero could have counted. Its energy hasn't been tested against measurement."], "structure": {"cell": {"a": 4.722, "c": 12.177}, "sites": [["Ba", "2a", 0, 0, 0], ["Mg", "4b", 0, 0.5, 0.2376], ["In", "2a", 0, 0, 0.3828], ["Ge", "2a", 0, 0, 0.6103]], "relaxed_in": "r²SCAN", "starting_structure": "a calculated one from the Open Quantum Materials Database"}, "values": {"unscreened_plasma_energy_of_free_electrons_eV": 3.66, "least_unscreened_plasma_energy_over_polarisations_eV": 2.3, "polarisation_of_plasmon_and_onset": "across c", "lowest_plasmon_eV": 11.24, "interband_onset_eV": null, "reflectance_percent": {"450 nm": 47, "550 nm": 48, "633 nm": 53, "650 nm": 53}, "permittivity_at_633_nm": {"ε1": -0.22, "ε2": 20}, "dip_in_reflectance": {"wavelength_nm": 400, "reflectance_percent": 44}, "interband_ε2": {"0.5 eV": 10, "0.75 eV": 8.4, "1 eV": 18, "1.25 eV": 22, "1.5 eV": 22, "2 eV": 19, "3 eV": 12, "5 eV": 5.4}, "plasmonic_quality_−ε1/ε2_at_633_nm": 0.01, "colour_CIELAB": {"L*": 76, "a*": 3, "b*": 2, "C*": 4}, "sunlight_absorbed_by_an_opaque_piece_percent": 49, "daylight_through_a_10_nm_film_percent": 28, "width_of_hyperbolic_range_eV": 0.4, "absorption_of_a_small_sphere_in_water_um2_per_um3": {"400 to 700 nm": 17, "700 to 1350 nm": 6.1}, "mean_interband_ε2_from_800_to_2500_nm": 16}, "ground_state": {"method": "r²SCAN", "program": "dft", "energy_above_hull_meV_per_atom": 13, "magnetic_order": "none"}, "notes_on_the_results": {"notes": ["The free electrons' plasma energy is 3.66 eV (4.2 across c and 2.3 along c). The plasmon is given for light polarised across c, where the crystal conducts best. That polarisation's ε₁ first rises through zero at 1.01 eV, but with an ε₂ of 8.0 that is too damped to count as a plasmon. The lowest zero that is sharp, or has little loss, is the plasmon at 11.24 eV.", "Up to 8 eV, the mean ε₂ of the transitions between bands has a local peak of 23 at 1.6 eV. For light polarised across c, the ε₂ of the transitions between bands is already over 1 at 0.3 eV, the lowest energy that is looked at, so no onset is given. A clear window, in which it stays under 1 just above the plasmon, is looked for only where the plasmon lies under 5 eV.", "At 633 nm, by axis, ε is 1.6 + 17i across c and −3.9 + 24i along c. Depending on the polarisation, it reflects 50% across c and 60% along c, a contrast of 10 points.", "Between 0.5 and 5 eV, a small sphere of it in water absorbs with its most prominent peak at 0.94 eV, where its cross-section for each volume is 8.9 μm² per μm³ and ε is −3.1 + 7.9i for the polarisation that absorbs most. By 5 eV that cross-section has risen further, to 97. The sphere's plasmon needs ε₁ near −3.5 and a small ε₂.", "From 0.45 eV to 0.85 eV the crystal is hyperbolic: ε₁ is negative for one polarisation and positive for another, and in both larger in size than ε₂. The loss matters least at 0.60 eV, where ε is −35 + 17i across c and 26 + 11i along c. Its lower end is set by the positive ε₁, and just beyond it ε is 12 + 13i along c. Its upper end is set by the negative ε₁, and just beyond it ε is −7.8 + 8.0i across c."]}, "run_times": {"this_property": ["r²SCAN single point with independent-particle optics (5 atoms, 512 k-points, 72 bands, k·p interpolation between the k-points): 52 s on 4 vCPUs (AMD EPYC)."]}}